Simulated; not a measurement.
{"material": "amorphous SiO₂/largely crystalline HfO₂ with an oxide layer of Dy, at 3.6×10¹⁴ cations/cm²", "family": "thinner and thicker dipole layers between amorphous silica and largely crystalline hafnia", "design": {"dopant": "Dy", "codopant": null, "share": 50, "cations": 4}, "added_cations_1e14_per_cm2": {"Dy": 3.63}, "method": "Learned potentials made this structure. NEP89 quenched the two films, and PET-MAD relaxed them, and then, with every mass set to 25 u, melted the middle of the stack at 5000 K, held it at 3200 K for 4.5 ps, cooled it to 1400 K in 9 ps and then to 100 K, and relaxed it. r²SCAN in our DFT code at 500 eV (PAW, Γ point, dipole correction) then relaxed it for up to 12 steps, towards 0.12 eV/Å. Atoms tagged 0 stayed where the potentials put them, and those tagged 2 moved as one body. The undoped stacks' and crystalline oxides' values were calculated beforehand in our DFT code, with the same PAW files. A threshold shift is the vacuum step of a blank, which is the same stack with a layer of HfO₂, less this stack's. The learned potential is poor for open 4f shells, so it melted Y in place of Dy, and only the DFT relaxation tells the two apart. There Dy is trivalent, with its 4f electrons held in the core, so their levels are left out of the gap. The blank's layer has as many cations as this one. What HSE06 adds to the blank is taken from a blank with eight. No cell was tested for whether bonds still join the silica to the hafnia.", "check_against_measurements": "At this dose the method failed its check. With La, Al and Y, mean shifts from the blank were 0.165 V off, where predicting no shift gives 0.166, though the three came out in the measured order. From the stack with no layer, which wasn't the check's zero, they were 0.05 V off. The measured values were interpolated or scaled from other doses, and the other elements and quantities are unchecked at this one. Measured with Dy alone, in other stacks: about −0.25 V from a 1 nm cap, of which an unknown share reached the interface (Van Elshocht et al., Journal of Vacuum Science and Technology B 27, 209, 2009).", "limits": "There is no silicon channel, gate metal or fixed charge, and the layer was put at the interface by hand. The potentials have no explicit long-range electrostatics. PET-MAD's energies favour large dipoles more than r²SCAN's do, so it probably exaggerates differences between layers. The slab's free faces can set its gap. The melt's height is fixed by an assumed volume for each oxide, which the added thickness mostly repeats.", "note": "This is one small glass. Its step scatters from glass to glass by 0.6 to 1.2 V, depending on the layer, so only the mean of many is a prediction. A state's shares are as our DFT code divides it among the atoms, and another division would give other shares.", "caution": "Some of these results are doubtful; see the notes after them.", "zero_of_the_shifts": "The blank only adds HfO₂ to HfO₂, which should shift nothing, yet its vacuum step lies 0.21 ± 0.05 V from that of the stack with no layer, for an unknown cause. So the zero of these shifts is unsure by about that much, and those from the blank were mostly more negative than the measured ones. This layer's mean shift is negative from the blank and positive from the stack with no layer, so the calculation doesn't show which way it moves a threshold.", "threshold_shift_of_all_cells_V": {"mean": -0.096, "standard_error": 0.072, "cells": 127, "mean_from_the_stack_with_no_layer": 0.116}, "r2SCAN": {"vacuum_step_hafnia_less_silica_eV": -1.399, "slab_gap_eV": 4.015, "highest_filled_state_shares": {"Si": 0.02, "O": 0.94, "Hf": 0.03, "Dy": 0.0}, "lowest_empty_state_shares": {"Si": 0.0, "O": 0.39, "Hf": 0.61, "Dy": 0.0}, "threshold_shift_V": 0.238, "largest_force_left_eV_per_angstrom": 0.078, "dopants": {"Dy": {"effective_coordination_number": 5.15, "oxygen_bond_angstrom": 2.241, "share_of_its_oxygens_on_Si": 0.71, "share_of_its_oxygens_on_Hf": 0.52}}, "Si_O_Si_bridges": 38, "oxygens_on_one_Si": 21, "O_O_bonds": 0}, "structure_from_the_learned_potentials": {"cell_angstrom": [10.5, 10.5, 28.0], "elements": "Si Si O O Si O O Si O Si Si Si O O O O Si Si O O O O Si O O O O O Si O Si O O O O O Si O Si O Si O O O O O O O O O Si O Si Si Si Si O Si O O O O O Si Si O O O O O O Si O Hf O Hf O O O O O O O O O Hf O Hf Hf O O O O O O Hf Hf O Hf Hf O O O O O O Hf Hf O Hf Hf Hf O O Hf O Hf O O Hf O Hf O O Hf Hf O Hf O O O O O O Hf O O O O Hf O Hf O O O O Dy O Dy Dy O O Dy O", "tags": "0110000100011010001011010101101001010110101110000001011100011110110101012221211111212112122112121111211222211121222122222222121122211122112211111111111111", "positions_angstrom": [[4.136, 7.156, 6.382], [8.225, 9.587, 15.745], [6.831, 1.365, 13.282], [8.192, 3.64, 8.7], [0.783, 10.255, 6.034], [3.46, 0.611, 9.066], [5.888, 6.121, 8.6], [4.221, 8.748, 11.609], [10.328, 5.417, 7.979], [1.398, 2.364, 6.527], [1.23, 7.497, 5.953], [8.896, 7.4, 14.032], [8.763, 7.273, 12.401], [1.045, 3.868, 6.103], [4.553, 3.989, 12.217], [9.166, 0.664, 8.899], [3.33, 0.616, 7.458], [4.938, 7.411, 8.997], [4.547, 7.472, 10.582], [4.761, 0.127, 6.919], [4.286, 0.716, 14.822], [10.364, 7.688, 14.662], [5.347, 4.935, 7.578], [2.829, 9.332, 10.932], [4.253, 4.158, 8.488], [9.078, 0.386, 15.519], [7.31, 9.97, 7.135], [10.046, 2.739, 10.288], [9.447, 6.389, 11.252], [4.71, 5.647, 6.263], [8.588, 3.561, 10.232], [0.608, 2.029, 7.908], [0.932, 1.259, 5.398], [0.981, 0.602, 10.167], [3.703, 7.352, 7.941], [3.008, 1.479, 11.439], [5.804, 9.42, 7.203], [1.96, 3.946, 10.972], [7.708, 2.552, 12.704], [8.168, 1.87, 6.753], [10.464, 1.513, 9.289], [9.794, 10.191, 6.63], [6.639, 9.887, 16.06], [8.002, 8.797, 14.306], [3.108, 4.975, 14.429], [0.265, 6.257, 5.51], [1.03, 7.616, 7.582], [5.348, 8.243, 6.135], [2.071, 10.156, 7.052], [5.714, 8.797, 8.707], [7.937, 3.423, 7.127], [9.313, 2.176, 12.986], [8.584, 0.428, 7.377], [2.588, 0.318, 10.423], [3.975, 5.229, 13.007], [1.72, 5.552, 11.124], [6.418, 3.913, 6.95], [10.377, 4.962, 6.416], [2.784, 7.264, 5.525], [1.536, 6.318, 9.706], [0.332, 5.866, 11.908], [7.53, 2.676, 11.057], [0.909, 3.198, 14.296], [0.256, 6.779, 8.747], [5.715, 10.334, 17.53], [8.193, 6.22, 14.822], [2.973, 2.084, 6.829], [9.653, 7.259, 9.839], [0.846, 8.879, 5.183], [8.664, 5.048, 10.816], [8.918, 4.305, 6.172], [4.688, 2.028, 15.751], [3.507, 0.342, 22.753], [10.127, 7.34, 21.29], [5.993, 2.09, 20.99], [9.806, 2.132, 15.048], [5.991, 5.589, 20.997], [8.49, 3.348, 15.649], [1.407, 0.411, 13.793], [1.705, 9.684, 16.674], [2.169, 3.688, 18.657], [5.518, 9.675, 11.597], [0.742, 9.088, 20.997], [5.094, 6.201, 13.701], [0.74, 5.59, 21.003], [2.663, 9.869, 14.741], [7.671, 4.716, 17.753], [2.214, 2.091, 22.382], [3.76, 2.319, 18.588], [8.756, 3.839, 22.758], [8.716, 2.095, 20.794], [6.971, 10.025, 18.492], [4.534, 6.946, 19.1], [3.469, 2.097, 20.798], [4.593, 0.336, 19.095], [10.127, 3.84, 21.287], [2.767, 5.843, 18.846], [2.934, 6.084, 12.056], [0.724, 7.803, 16.478], [6.064, 5.759, 18.327], [5.992, 9.089, 20.994], [9.94, 0.279, 19.121], [5.478, 3.286, 15.231], [3.468, 9.088, 20.801], [3.505, 3.839, 22.756], [8.714, 5.589, 20.801], [2.213, 5.588, 22.386], [0.419, 2.006, 18.674], [4.423, 9.353, 17.139], [4.047, 6.498, 15.412], [2.213, 9.088, 22.385], [8.555, 8.915, 18.798], [8.756, 0.342, 22.748], [8.754, 7.34, 22.76], [7.462, 9.088, 22.382], [7.492, 7.132, 18.724], [10.13, 0.34, 21.281], [6.314, 3.838, 22.808], [3.464, 5.589, 20.8], [7.464, 2.091, 22.378], [3.504, 7.339, 22.755], [4.88, 0.34, 21.283], [6.317, 0.342, 22.808], [1.064, 3.838, 22.814], [9.258, 5.574, 18.522], [7.462, 5.588, 22.385], [3.246, 5.518, 16.985], [7.085, 4.588, 15.138], [1.067, 0.341, 22.808], [1.064, 7.342, 22.817], [6.314, 7.34, 22.81], [0.291, 5.849, 17.104], [2.152, 0.933, 18.711], [3.869, 8.84, 13.284], [4.876, 3.839, 21.282], [8.716, 9.086, 20.8], [9.987, 7.414, 19.187], [0.38, 2.378, 16.784], [0.742, 2.092, 20.994], [4.877, 7.338, 21.284], [4.873, 4.015, 19.079], [2.907, 9.534, 18.452], [9.125, 8.692, 16.815], [5.78, 6.042, 16.388], [5.447, 1.439, 17.117], [10.058, 3.843, 19.193], [1.757, 4.053, 16.107], [2.023, 7.667, 18.369], [1.052, 2.261, 12.399], [5.993, 10.041, 13.63], [3.323, 2.5, 16.537], [7.367, 4.007, 13.282], [3.983, 3.209, 10.38], [2.466, 7.755, 15.343]]}, "structure_after_r2SCAN": {"cell_angstrom": [10.5, 10.5, 28.0], "elements": "Si Si O O Si O O Si O Si Si Si O O O O Si Si O O O O Si O O O O O Si O Si O O O O O Si O Si O Si O O O O O O O O O Si O Si Si Si Si O Si O O O O O Si Si O O O O O O Si O Hf O Hf O O O O O O O O O Hf O Hf Hf O O O O O O Hf Hf O Hf Hf O O O O O O Hf Hf O Hf Hf Hf O O Hf O Hf O O Hf O Hf O O Hf Hf O Hf O O O O O O Hf O O O O Hf O Hf O O O O Dy O Dy Dy O O Dy O", "tags": "0110000100011010001011010101101001010110101110000001011100011110110101012221211111212112122112121111211222211121222122222222121122211122112211111111111111", "positions_angstrom": [[4.136, 7.156, 6.382], [8.138, 9.744, 15.599], [6.754, 1.53, 13.264], [8.192, 3.64, 8.7], [0.783, 10.255, 6.034], [3.46, 0.611, 9.066], [5.888, 6.121, 8.6], [4.185, 8.779, 11.581], [10.328, 5.417, 7.979], [1.398, 2.364, 6.527], [1.23, 7.497, 5.953], [8.836, 7.55, 13.933], [8.721, 7.342, 12.318], [1.045, 3.868, 6.103], [4.586, 4.069, 12.133], [9.166, 0.664, 8.899], [3.33, 0.616, 7.458], [4.938, 7.411, 8.997], [4.55, 7.5, 10.579], [4.761, 0.127, 6.919], [4.239, 0.886, 14.67], [10.304, 7.856, 14.533], [5.347, 4.935, 7.578], [2.769, 9.329, 10.926], [4.253, 4.158, 8.488], [8.978, 0.552, 15.4], [7.31, 9.97, 7.135], [10.029, 2.754, 10.284], [9.439, 6.429, 11.218], [4.71, 5.647, 6.263], [8.579, 3.595, 10.226], [0.608, 2.029, 7.908], [0.932, 1.259, 5.398], [0.977, 0.631, 10.156], [3.703, 7.352, 7.941], [2.99, 1.491, 11.432], [5.804, 9.42, 7.203], [1.967, 3.975, 10.948], [7.651, 2.696, 12.675], [8.168, 1.87, 6.753], [10.45, 1.527, 9.283], [9.794, 10.191, 6.63], [6.546, 10.018, 15.91], [7.934, 8.952, 14.158], [3.131, 5.094, 14.325], [0.265, 6.257, 5.51], [1.03, 7.616, 7.582], [5.348, 8.243, 6.135], [2.071, 10.156, 7.052], [5.714, 8.797, 8.707], [7.937, 3.423, 7.127], [9.251, 2.292, 12.913], [8.584, 0.428, 7.377], [2.578, 0.326, 10.42], [4.005, 5.312, 12.91], [1.706, 5.577, 11.102], [6.418, 3.913, 6.95], [10.377, 4.962, 6.416], [2.784, 7.264, 5.525], [1.535, 6.326, 9.683], [0.318, 5.899, 11.886], [7.468, 2.761, 11.029], [0.873, 3.332, 14.151], [0.256, 6.779, 8.747], [5.61, 10.491, 17.368], [8.147, 6.399, 14.774], [2.973, 2.084, 6.829], [9.653, 7.293, 9.812], [0.846, 8.879, 5.183], [8.671, 5.083, 10.788], [8.918, 4.305, 6.172], [4.642, 2.2, 15.589], [3.402, 0.514, 22.566], [10.022, 7.512, 21.102], [5.888, 2.262, 20.802], [9.77, 2.279, 14.946], [5.886, 5.761, 20.809], [8.493, 3.51, 15.567], [1.386, 0.518, 13.712], [1.608, 9.851, 16.555], [2.092, 3.85, 18.472], [5.413, 9.793, 11.505], [0.637, 9.26, 20.81], [5.099, 6.33, 13.558], [0.635, 5.763, 20.815], [2.629, 9.999, 14.686], [7.558, 4.912, 17.512], [2.109, 2.263, 22.194], [3.685, 2.488, 18.405], [8.651, 4.011, 22.571], [8.612, 2.267, 20.606], [6.863, 10.165, 18.326], [4.438, 7.141, 18.931], [3.364, 2.269, 20.61], [4.516, 0.482, 18.901], [10.022, 4.012, 21.099], [2.663, 6.0, 18.656], [2.922, 6.146, 11.992], [0.637, 7.96, 16.36], [5.958, 5.958, 18.166], [5.887, 9.261, 20.807], [9.851, 0.446, 18.936], [5.45, 3.469, 15.128], [3.363, 9.26, 20.613], [3.4, 4.012, 22.568], [8.609, 5.761, 20.614], [2.108, 5.761, 22.199], [0.345, 2.174, 18.51], [4.299, 9.536, 16.934], [4.007, 6.705, 15.227], [2.108, 9.26, 22.197], [8.46, 9.09, 18.627], [8.651, 0.514, 22.561], [8.649, 7.512, 22.572], [7.357, 9.26, 22.195], [7.399, 7.29, 18.58], [10.025, 0.512, 21.094], [6.21, 4.011, 22.62], [3.36, 5.761, 20.612], [7.359, 2.263, 22.191], [3.399, 7.511, 22.567], [4.775, 0.512, 21.096], [6.212, 0.514, 22.62], [0.96, 4.01, 22.626], [9.155, 5.734, 18.332], [7.357, 5.76, 22.197], [3.204, 5.721, 16.822], [7.064, 4.755, 15.105], [0.962, 0.513, 22.62], [0.959, 7.514, 22.63], [6.209, 7.512, 22.623], [0.254, 5.99, 16.971], [2.083, 1.101, 18.558], [3.871, 8.877, 13.271], [4.771, 4.012, 21.095], [8.611, 9.258, 20.612], [9.888, 7.578, 18.992], [0.383, 2.522, 16.63], [0.637, 2.264, 20.807], [4.772, 7.51, 21.096], [4.784, 4.187, 18.901], [2.816, 9.695, 18.306], [9.036, 8.842, 16.656], [5.705, 6.286, 16.237], [5.383, 1.6, 16.959], [9.95, 4.013, 19.003], [1.71, 4.231, 15.944], [1.926, 7.838, 18.237], [1.003, 2.323, 12.302], [5.933, 10.182, 13.519], [3.27, 2.676, 16.362], [7.36, 4.164, 13.244], [3.98, 3.193, 10.365], [2.363, 7.893, 15.246]]}, "notes_on_the_results": {"known_limit": "Where our DFT code holds a lanthanide's 4f shell in the core, it uses pslibrary's PAW files with an added f projector. That projector was set by agreement with VASP, so a repeat in VASP isn't wholly independent. "}, "run_times": ["melt and quench of 2 cells with the learned potential PET-MAD, 64 runs (154 atoms): 2,453 to 8,651 s each on 4 vCPUs (AMD EPYC, Intel Xeon).", "r²SCAN relaxation in our DFT code, 128 runs (154 atoms): 119 to 1,497 s each on 16 vCPUs (AMD EPYC, Intel Xeon).", "HSE06 single point in our DFT code, 4 runs (154 atoms): 420 to 805 s each on 16 vCPUs (AMD EPYC, Intel Xeon)."]}